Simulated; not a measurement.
{"formula": "BaMn2As2", "space_group": "I4/mmm", "property": "sound speeds, the Debye temperature, and rough estimates of the thermal conductivity", "method": {"name": "Christoffel's equation for sound, starting from the crystal as relaxed in SCAN", "program": "VASP 6.6.1", "run_in": "SCAN", "by_quantity": ["Debye temperature, longitudinal speed of sound, transverse speed of sound: SCAN, from the elastic constants"], "in_general": "The elastic constants, from strained cells in the ground state's own method, give the speeds and the Debye temperature. Cahill's model gives the conductivity of a glass, and Slack's formula a rough one for the crystal, with no scattering calculated and the anharmonicity guessed from Poisson's ratio. In our test on 51 measured crystals, with r²SCAN's elastic constants, Slack's was typically off by a factor of 2.6, either way. The ground state's own program gives the stresses. Our own scripts fit the elastic constants to them, and apply the published formulas."}, "structure": {"cell": {"a": 4.137, "c": 13.424}, "sites": [["Ba", "2a", 0, 0, 0], ["Mn", "4d", 0, 0.5, 0.25], ["As", "4e", 0, 0, 0.3586]], "relaxed_in": "SCAN", "starting_structure": "a calculated one from the Materials Project"}, "values": {"longitudinal_sound_speed_of_a_polycrystal_in_km/s": 4.0, "shear_sound_speed_of_a_polycrystal_in_km/s": 2.31, "Debye_mean_of_the_sound_speeds_in_km/s": 2.55, "highest_sound_speed_in_any_direction_in_km/s": 4.43, "lowest_sound_speed_in_any_direction_in_km/s": 2.07, "acoustic_impedance_of_a_polycrystal_in_MRayl": 23.0, "Debye_temperature_from_the_elastic_constants_in_K": 267, "least_lattice_thermal_conductivity_at_300_K_by_Cahill's_model_in_W/(m_K)": 0.56, "lattice_thermal_conductivity_at_300_K_by_Slack's_formula_in_W/(m_K)": 7.0}, "notes_on_the_results": {"notes": ["Sound, from the elastic constants by VASP's SCAN: in a polycrystal 4.00 km/s lengthwise and 2.31 in shear, from a bulk modulus of 51.1 GPa, a shear modulus of 30.7 GPa and a density of 5.74 g/cm³. Its acoustic impedance is 23.0 MRayl.", "The three waves' speeds in km/s are 4.43, 2.39 and 2.07 along a; 3.78, 2.07 and 2.07 along c. Over all directions they range from 2.07 to 4.43.", "Debye temperature: 267 K, from a mean speed of 2.55 km/s, which is over the single crystal's directions and weights the slowest waves most.", "Cahill's model gives 0.56 W/(m K) at 300 K for the conductivity that its lattice would have as a glass, which is roughly the least that it could have.", "Slack's formula gives 7 W/(m K) at 300 K, for 5 atoms in the primitive cell and a Grüneisen parameter of 1.50, which is only guessed from Poisson's ratio, 0.25. No scattering of phonons was calculated."]}, "run_times": {"this_calculation": ["The learned potential PET-OMat, finite-difference Hessian to precondition DFT's relaxation, 5 runs (5 atoms): 11 s each on 4 vCPUs (AMD EPYC), summing to 55 s.", "VASP, SCAN relaxation in a fixed cell for the elastic constants (5 atoms, 512 k-points, spin-polarised, 4 steps): 12 min on 32 vCPUs (Intel Xeon).", "VASP, SCAN relaxation in a fixed cell for the elastic constants, 4 runs (5 atoms, 512 k-points, spin-polarised): from 8.6 min (2 steps) to 15 min (3 steps) on 16 vCPUs (AMD EPYC), summing to 53 min.", "Together these used 21 vCPU-hours."]}}